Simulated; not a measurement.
{"formula": "Sr2Si2Se5", "space_group": "P2_1/c", "property": "point defect", "of": {"defect": "F on Se's site", "site": ["Se", "4e", 0.3311, 0.5086, 0.2872]}, "method": {"name": "HSE06 supercell at one k-point, with the atoms held where r²SCAN+rVV10 left them after a search in PBEsol, and corrected for its size", "program": "VASP 6.6.1, with our DFT code for the band gap and the permittivities, and pydefect 0.10.1 for the correction"}, "notes": ["Only the nearest neighbours are listed, so longer bonds may be left out.", "The remaining notes are on the crystal's structure and ground state.", "The gap in r²SCAN+rVV10 is typically 20 to 30% too narrow, by our tests."], "caution": "Some of these results are doubtful; see the notes after them.", "values": {"host_band_gap_eV": 2.85, "stable_charges": [1, -1], "transition_levels": [{"charges": "+1/-1", "above_valence_band_eV": 2.09, "below_conduction_band_eV": 0.76}]}, "structure": {"cell": {"a": 8.367, "b": 12.18, "c": 12.033, "beta": 130.97}, "sites": [["Sr", "4e", 0.0165, 0.1614, 0.4681], ["Sr", "4e", 0.4546, 0.6987, 0.521], ["Si", "4e", 0.161, 0.0507, 0.1583], ["Si", "4e", 0.49, 0.0174, 0.6911], ["Se", "4e", 0.0735, 0.2001, 0.2193], ["Se", "4e", 0.0937, 0.0845, 0.9386], ["Se", "4e", 0.2602, 0.5557, 0.9646], ["Se", "4e", 0.3311, 0.5086, 0.2872], ["Se", "4e", 0.4732, 0.7055, 0.7935]], "relaxed_in": "r²SCAN+rVV10", "starting_structure": "a guess, made by putting other elements into another crystal's structure, and relaxing or resizing it with learned potentials"}, "ground_state": {"method": "r²SCAN+rVV10", "program": "our DFT code", "energy_above_hull_meV_per_atom": 0, "magnetic_order": "none"}, "notes_on_the_results": {"notes": ["Charges from +1 to −1 were calculated, in a supercell of 72 atoms whose images lie 12.0 Å apart. There, at one mean-value k-point, away from Γ, VASP relaxed 13 defect structures with PBEsol, and then, with r²SCAN+rVV10, the best at each charge that the defect held. A relaxation stops, often at its first step in the second functional, once it is predicted to gain under 4 meV more in the first or 8 meV in the second, and that gain is counted. One that runs out of steps may have up to 50 meV left. The size correction (after Kumagai and Oba) uses a static permittivity of 10.3 to 12.6 by axis. Of three sites it is on the one that is lowest at a charge of +1, by 0.09 and 0.50 eV in PBEsol. Its other charges were started only there, and on another site its levels may differ. Of the five sites that Se has, only three were calculated.", "VASP then ran HSE06 on four of the defect's structures and on the perfect cell, with the atoms held. Those are the states that were stable in r²SCAN or might become so, and the hybrid hasn't tested any other charge. The valence-band top is the perfect cell's highest level, moved by r²SCAN's step from its k-point to the true top, and the gap of 2.8 eV is HSE06's by our DFT code.", "As the Fermi level rises through the gap, the defect's charge goes from +1 to −1. (+1/−1) lies 2.09 eV above the valence-band top and 0.76 eV below the conduction-band bottom. It takes more than one electron at once (negative U), and there the charge 0 lies 0.35 eV higher.", "Counting from the valence-band top, the study from r²SCAN+rVV10's energies, in the same gap, has (+1/−1) at 2.01 eV.", "At a charge of +1, it has 3 Sr at 2.49 to 2.59 Å, where Se had 1 Si at 2.28 Å (of which 1 Si is now 3.99 Å away), and lies 0.8 Å off the site, and one Si atom has moved 1.1 Å away from the defect's site. At a charge of −1, it has 3 Sr at 2.37 to 2.49 Å, where Se had 1 Si at 2.28 Å (of which 1 Si is now 3.28 Å away), and lies 1.2 Å off the site, and one Sr atom has moved 1.2 Å towards the defect's site.", "HSE06 often makes so wide a gap too narrow, by a few tenths of an eV or, in the widest, by over 2 eV, so levels may lie further from one edge or both than is given, and one just inside the true gap may be missed."], "on_the_method": {"known_error": "Twenty donors' levels were 0.13 eV from measured ones on average, but the eight deeper than 0.1 eV were 0.3 off and the worst 1.2."}}, "run_times": {"this_property": ["Our DFT code, r²SCAN single point (36 atoms, 12 k-points): 27 s on 4 vCPUs (AMD EPYC).", "Our DFT code, r²SCAN single point (36 atoms, 54 k-points): 24 s on 16 vCPUs (AMD EPYC).", "Our DFT code, r²SCAN single point with band energies, 4 runs (36 atoms): from 17 s (12 k-points, bands at 15 k-points) to 50 s (12 k-points, bands at 55 k-points) on 16 vCPUs, summing to 2.3 min.", "Our DFT code, HSE06 single point with band energies (36 atoms, 8 k-points, bands at 6 k-points): 12 min on 32 vCPUs (Intel Xeon).", "Our DFT code, r²SCAN DFPT Γ-point phonons, permittivity and Born charges with their ground state (36 atoms, 24 k-points, further k-points of its own for the field's response): 7.5 min on 16 vCPUs (Intel Xeon).", "pydefect, finite-size charge corrections, 36 runs: 2 to 3 s each on 4 vCPUs, summing to 85 s.", "Its runs, timed or not, include those on the perfect crystal, and the semilocal search for the defect's structures."]}}